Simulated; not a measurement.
{"formula": "Ta12WO33", "space_group": "C2", "property": "relaxed structure and formation energy", "method": {"name": "r²SCAN", "program": "dft", "known_error": "On oxides and halides in our tests, it missed measured formation enthalpies by 0.07 eV per atom and volumes by 1% on average. Its competing phases and elements may have used one too. Put on one zero, their energies agreed within 0.13 meV per atom in nine of ten, but about one magnetic run in fifty ended in another state."}, "notes": ["A learned potential took the relaxation's first steps, and DFT finished it. No distortion of lower symmetry was looked for, except any that an order of spins or orbitals brings, so the crystal may be unstable against one.", "The values with spin–orbit coupling rest on a further run, with no atom moved. All the others leave it out.", "The hull is built from a list of measured and predicted phases of these elements, in the same method. Most of those were relaxed by a learned potential and then loosely by DFT, which in a few left the potential's cell as it was.", "In our tests the cohesive energies of 22 transition metals missed by 0.4 eV per atom on average, and a compound carries its elements' errors in proportion.", "A label such as Ta1 counts that element's sites, in the structure's order.", "The formation energy is relative to bcc Ta, bcc W and O₂ molecules.", "Our list of phases has no other structure of this formula, so none was compared.", "The gap in r²SCAN is typically 20 to 30% too narrow, by our tests."], "values": {"formation_energy_eV_per_atom": -3.031, "energy_above_hull_meV_per_atom": 0, "cohesive_energy_eV_per_atom": 7.32, "band_gap_eV": 2.81, "gap_is_direct": false, "least_direct_gap_eV": 3.16, "density_g_per_cm3": 7.53, "volume_Å3_per_atom": 13.82, "magnetic_order": "none", "formation_energy_with_spin_orbit_eV_per_atom": -3.025, "band_gap_with_spin_orbit_eV": 2.79, "least_direct_gap_with_spin_orbit_eV": 3.15, "dimensions_of_bonding": 3, "is_polar": true, "nearest_neighbours_Å": {"W–O": 1.77, "Ta–O": 1.79}, "neighbours": {"Ta1 and Ta6": "6 O (5 at 1.79 to 2.03 and 1 at 2.28 to 2.31 Å) [TaO₆ octahedron, uneven bonds, angles 73 to 107°]", "Ta2 and Ta5": "6 O at 1.83 to 2.26 Å [TaO₆ octahedron, uneven bonds, angles 74 to 105°]", "Ta3 and Ta4": "6 O at 1.83 to 2.25 Å [TaO₆ octahedron, uneven bonds, angles 75 to 105°]", "W": "4 O (2 at 1.77 and 2 at 1.78 Å) [WO₄ tetrahedron, angles 107 to 115°]", "O1, O2, O4, O7, O9, O10, O13, O14 and O15": "2 Ta at 1.82 to 2.03 Å (169 to 180° apart)", "O3 and O6": "1 W at 1.77 to 1.78 Å and 1 Ta at 2.14 to 2.16 Å (W–O–Ta 136°)", "O5": "3 Ta (2 at 1.99 and 1 at 2.23 Å)", "O8, O11, O16 and O17": "3 Ta (2 at 1.97 to 1.99 and 1 at 2.25 to 2.31 Å, the nearest two 147 to 149° apart)", "O12": "2 Ta at 1.79 and 2.09 Å (179° apart)"}, "shortest_distances_of_other_pairs_Å": {"Ta–Ta": 3.37, "Ta–W": 3.64, "W–W": 3.82}, "lowest_mixture_of_other_formulas": [{"formula": "Ta2O5", "space_group": "C2/c", "share_of_atoms": 0.761, "formation_energy_eV_per_atom": -3.09, "structure_is_by_analogy": true}, {"formula": "Ta2WO8", "space_group": "Pc", "share_of_atoms": 0.239, "formation_energy_eV_per_atom": -2.809, "structure_is_from": "the Materials Project"}], "energy_above_that_mixture_meV_per_atom": -8}, "structure": {"cell": {"a": 22.39, "b": 3.821, "c": 17.808, "beta": 123.43}, "sites": [["Ta", "4c", 0.0348, -0.001, 0.2861], ["Ta", "4c", 0.0831, 0.0014, 0.6192], ["Ta", "4c", 0.1306, 0.4962, 0.2325], ["Ta", "4c", 0.1339, 0.0076, 0.9549], ["Ta", "4c", 0.2015, 1, 0.5261], ["Ta", "4c", 0.2473, 0.5043, 0.1374], ["W", "2a", 0, 0.7537, 0], ["O", "2b", 0, 0.0017, 0.5], ["O", "4c", 0.0242, 1, 0.6737], ["O", "4c", 0.0341, 0.4984, 0.0986], ["O", "4c", 0.0492, 0.0017, 0.8442], ["O", "4c", 0.0504, 0.4991, 0.2696], ["O", "4c", 0.0721, 0.0049, 0.0132], ["O", "4c", 0.0899, 0.5013, 0.631], ["O", "4c", 0.1058, 0.9982, 0.2309], ["O", "4c", 0.1224, -0.0005, 0.4029], ["O", "4c", 0.1473, 1.0006, 0.5739], ["O", "4c", 0.1493, 0.5053, 0.9905], ["O", "4c", 0.1751, 0.0027, 0.7498], ["O", "4c", 0.1788, 0.5026, 0.1752], ["O", "4c", 0.197, 0.0043, 0.9183], ["O", "4c", 0.2075, 0.4991, 0.3493], ["O", "4c", 0.2218, 0.4998, 0.5188], ["O", "4c", 0.2233, 0.0045, 0.1014]], "relaxed_in": "r²SCAN", "before_relaxation": {"source": "a guess, made by putting other elements into another crystal's structure, and relaxing or resizing it with learned potentials", "space_group": "C2", "cell": {"a": 22.417, "b": 3.824, "c": 17.837, "beta": 123.44}, "sites": [["Ta", "4c", 0.0353, 0, 0.2866], ["Ta", "4c", 0.0828, 0.0031, 0.6187], ["Ta", "4c", 0.131, 0.4953, 0.233], ["Ta", "4c", 0.1338, 0.0076, 0.9544], ["Ta", "4c", 0.2015, 0.9992, 0.5262], ["Ta", "4c", 0.2474, 0.5035, 0.1376], ["W", "2a", 0, 0.7549, 0], ["O", "2b", 0, 0.0037, 0.5], ["O", "4c", 0.0234, 0.9998, 0.6731], ["O", "4c", 0.0356, 0.4956, 0.0981], ["O", "4c", 0.0493, 0.0032, 0.8433], ["O", "4c", 0.0509, 0.5003, 0.2695], ["O", "4c", 0.0705, 0.0085, 0.0106], ["O", "4c", 0.0894, 0.5021, 0.6299], ["O", "4c", 0.1066, 0.998, 0.2311], ["O", "4c", 0.1228, 0.0012, 0.4025], ["O", "4c", 0.1476, 0.9995, 0.5743], ["O", "4c", 0.1489, 0.5055, 0.9895], ["O", "4c", 0.1742, 0.0045, 0.7501], ["O", "4c", 0.18, 0.4998, 0.1767], ["O", "4c", 0.1974, 0.0015, 0.9184], ["O", "4c", 0.2075, 0.5011, 0.3497], ["O", "4c", 0.2217, 0.5, 0.519], ["O", "4c", 0.2229, 0.0032, 0.1012]]}}, "notes_on_the_results": {"notes": ["Through their 6 O, Ta1, Ta5 and Ta6 each share edges with 2 Ta, and corners with 5 Ta (Ta–O–Ta 147 to 179°). Through its 6 O, Ta2 shares corners with 6 Ta (Ta–O–Ta 169 to 180°). Through their 6 O, Ta3 and Ta4 each share edges with 2 Ta, and corners with 4 Ta (Ta–O–Ta 149 to 175°) and 1 W. Through its 4 O, W shares corners with 4 Ta.", "The relaxed crystal is itself among the listed phases, one built by analogy with a form of Nb₁₂WO₃₃.", "No moments survive from a start with parallel spins.", "The band gap is indirect, from the zone-boundary point k = (0.5, 0.5, 0) to Γ. The least direct gap lies at Γ. Here k is in the reciprocal axes of the conventional cell."]}, "run_times": {"relaxation_and_ground_state": ["The learned potential PET-MAD, first guess at the structure, which DFT may not use (46 atoms): 20 s on 4 vCPUs (AMD EPYC).", "r²SCAN single point, 2 runs (46 atoms): 31 s (24 k-points, spin-polarised) and 39 s (80 k-points) on 16 vCPUs (AMD EPYC).", "r²SCAN single point (46 atoms, 12 k-points): 22 s on 4 vCPUs (AMD EPYC).", "r²SCAN relaxation (46 atoms, 24 k-points, 8 steps): 43 s on 16 vCPUs (AMD EPYC).", "r²SCAN single point with band energies, 2 runs (46 atoms, 24 k-points): 34 s (bands at 19 k-points) and 40 s (bands at 35 k-points) on 16 vCPUs (AMD EPYC).", "r²SCAN+SOC single point with band energies (46 atoms, 12 k-points, bands at 10 k-points): 60 s on 16 vCPUs (AMD EPYC).", "Together these used 69 vCPU-minutes."]}}